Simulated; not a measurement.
{"formula": "ScCo2As2", "space_group": "P4/nmm", "property": "magnetocrystalline anisotropy and orbital moments", "method": {"name": "r²SCAN with spin–orbit coupling, in the projected form, by second variation, summed by tetrahedra", "program": "dft", "known_error": "On 20 ferromagnetic metals in our tests, given their measured structures and orders, it had the measured easy direction for 16 and the anisotropy constant within a factor of two for 10, but another order can reverse its sign. r²SCAN has no unique form for spins that can tilt. On 60 random magnets with small cells, in the DFT code but with smearing, older PAW data and coarser k-meshes, the spin–orbit part in its multicollinear form, which we trust less, differed from the projected form's by a median of 21%, and had the other sign for 6. In the projected form, second variation came within 10% of self-consistent runs for 56 of the 58 of those that had both."}, "notes": ["The anisotropy is for 0 K, and includes the dipolar energy. We haven't tested the orbital moments against measurements.", "An element's sites are numbered as they come in the structure.", "The remaining notes are on the crystal's structure and ground state.", "r²SCAN puts the magnetic metals Cr, Fe and Co too low in energy beside many of their compounds, so one that has been made can seem unstable, most of all where that element is among its competing phases.", "r²SCAN can give a metal moments that are too large, or that the real one lacks, and can choose the wrong order."], "caution": "The crystal's structure or ground state is in some doubt; see the notes after the results.", "values": {"anisotropy_constant_MJ_per_m3": -0.21, "anisotropy_energy_meV_per_magnetic_atom": -0.095, "easy_plane_at_right_angles_to": "c", "direction_is_clear_of_the_k_point_error": true, "spin_magnetisation_T": 0.12, "orbital_moments_μB": {"spins along c": {"Sc": -0.003, "Co1": 0.038, "Co2": 0.001}, "spins along a": {"Sc": -0.005, "Co1": 0.03, "Co2": 0.003}}}, "structure": {"origin_choice": 2, "cell": {"a": 3.995, "c": 9.145}, "sites": [["Sc", "2c", 0.25, 0.25, 0.2503], ["Co", "2a", 0.75, 0.25, 0], ["Co", "2c", 0.25, 0.25, 0.6185], ["As", "2b", 0.75, 0.25, 0.5], ["As", "2c", 0.25, 0.25, 0.865]], "relaxed_in": "r²SCAN", "starting_structure": "a calculated one from the Alexandria database"}, "ground_state": {"method": "r²SCAN", "program": "dft", "energy_above_hull_meV_per_atom": 166, "magnetic_order": "ferromagnetic", "kind_of_order_is_decided_in_this_method": false}, "notes_on_the_results": {"notes": ["Spin–orbit coupling is added to the collinear state by second variation. In r²SCAN the spin moments within atomic spheres are Co1 0.86, Co2 −0.05 μB.", "The spins lie in the plane at right angles to c. Along c they cost 0.095 meV per magnetic atom more, so K = −0.208 MJ/m³, to within about 0.025 from the k-points and how they are summed.", "In meV per magnetic atom, the energy along a less that along c is made of −0.084 from spin–orbit coupling in second variation with smearing, −0.004 from removing the smearing and −0.007 from the dipolar fields between the atoms (without a sample's shape). Half the change in each element's spin–orbit energy is Sc −0.003, Co −0.118, As +0.038. That splits what two elements cause together equally between them, and would add up to the first part if second order were exact.", "Orbital moments are means over a site's atoms, projected on orthogonalised (Löwdin) atomic orbitals, in second variation, and positive where parallel to the atom's spin.", "The anisotropy field 2|K|/M would be 4.5 T, but no field, magnetic hardness or energy product is given as a value where μ₀M is under 0.2 T.", "The dipolar part is summed over the spin density of the run without spin–orbit coupling. It leaves out each atom's field on itself, taking an atom to be all the points that lie nearest to it.", "In its projected form, r²SCAN sees the spin density only along the direction that is being tested, so a tilt of the spins away from that direction has no exchange field.", "The finest k-mesh has 2,304 points. The directions' energies are summed on it by tetrahedra, which have no smearing but converge more slowly with the k-mesh. The density, the spin and orbital moments and the elements' shares have a Gaussian smearing of 0.1 eV. The PAW data and the cutoff, of 561 eV, are the defaults of the DFT code.", "The remaining notes are on the crystal's structure and ground state.", "The magnetic order is undecided, since the lowest states are too close to rank with confidence."]}, "run_times": {"this_property": ["r²SCAN single point (10 atoms, 288 k-points, spin-polarised): 22 s on 4 vCPUs (Intel Xeon).", "NumPy and SciPy, dipolar sum over the spin density: 5 s on 4 vCPUs (Intel Xeon).", "r²SCAN single point with force-theorem magnetic anisotropy, continued from the converged state (10 atoms, 288 k-points, 2,304-point k-mesh for the non-self-consistent bands, spin-polarised): 2.9 min on 4 vCPUs (Intel Xeon).", "Together these used 13 vCPU-minutes."]}}